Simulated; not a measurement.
{"formula": "CoAl0.733Zr0.267", "space_group": "Pm-3m", "property": "random alloy", "of": {"alloy": "CoAl1-xZrx", "x": 0.267}, "method": {"name": "r²SCAN on a special quasirandom cell of 60 atoms, at 0 K and without the entropy of mixing", "program": "The DFT code, and icet 4.0 for the arrangement", "known_error": "We have no test on such alloys, and in our tests on eight alloys of two metals, the mixing energy missed the measured or fitted one by 17 meV per atom on average, and by 48 in Cu–Au."}, "notes": ["Those differ slightly, which adds to the error of any difference between the runs, and can by itself fail a check.", "In our tests on metals, r²SCAN made strong magnets' moments 14% too large on average, and gave moments to many that have no magnetic order, which can also shift a mixing energy.", "The distances are means over each shared site's 8 nearest atoms.", "Our list of phases has no other structure of this formula, so none was compared.", "r²SCAN puts the magnetic metals Cr, Fe and Co too low in energy beside many of their compounds, so one that has been made can seem unstable, most of all where that element is among its competing phases. In our tests, the formation energies of CoSb, Co₂P, Zr₂Co, HfCo₂, FeGe, FeSi and Cr₃Si lay about 0.1 to 0.2 eV per atom above measured ones, but those of Pt's alloys with Cr or Fe (CrPt₃, FePt, FePt₃ and Fe₃Pt) lay about as far below."], "values": {"mixing_energy_meV_per_atom": 55.6, "interaction_parameter_eV_per_shared_site": 0.568, "formation_energy_eV_per_atom": -0.423, "net_spin_moment_μB_per_atom": null, "mean_sizes_of_spin_moments_in_atomic_spheres_μB": {"Co": 0.81}, "density_g_per_cm3": 6.69, "volume_Å3_per_atom": 12.78, "volume_above_vegards_law_percent": 1.2, "mean_nearest_neighbour_distances_Å": {"Co–Al": 2.53, "Co–Zr": 2.6}}, "structure": {"cell": {"a": 2.946}, "sites": [["Co", "1a", 0, 0, 0], [{"Al": 0.733, "Zr": 0.267}, "1b", 0.5, 0.5, 0.5]], "relaxed_in": "r²SCAN", "starting_structure": "one between the relaxed CoAl and ZrCo, both begun in the structure of CoAl, which is a calculated one from the Materials Project"}, "ground_state": {"method": "r²SCAN", "program": "dft", "energy_above_hull_meV_per_atom": 101}, "notes_on_the_results": {"notes": ["Among measured and predicted phases the hull is of Co2ZrAl (Fm-3m) and CoAl (Pm-3m), and lies 45 meV per atom below the end members in this structure, from which the mixing energy is taken.", "The mixing energy takes the end members on the cell's own k-points, and would be 55.5 meV per atom with them on their usual meshes. In our tests on small cells of metals, the k-points left errors of up to 4 meV per atom in the mixing energy.", "The cell's spins were started in the antiferromagnetic order that was found for CoAl. Another cell, which was started in ZrCo's order, gave a mixing energy of 57.4 meV per atom, at x = 0.267. No other start was tried, so a lower state may exist, and a real alloy's spins may be disordered. The mixing energy is taken from each end member's own lowest state, which for ZrCo is ferromagnetic.", "CoAl has no spin on some or all of the sites of Zr, whose spins were started all parallel, which needn't be their own order.", "Of its spins, 15 of the 30 on Co ended reversed.", "The structure is the supercell's average, in CoAl's symmetry, and the atoms lie up to 0.15 Å from its sites. A learned potential took the relaxation's first steps, and DFT finished it.", "The formation energy is relative to ferromagnetic fcc Co (lower in r²SCAN than its usual form), fcc Al and ω-Zr (lower in r²SCAN than its usual form).", "The cell's net moment of 0.07 μB per atom doesn't count as a value, since it may depend on this one arrangement, and on how its spins were started."]}, "run_times": {"this_property": ["r²SCAN single point, 20 runs: from 2 s (2 atoms, 500 k-points, spin-polarised) to 26 s (8 atoms, 864 k-points, spin-polarised, light settings) on 4 vCPUs, summing to 2.8 min.", "r²SCAN single point, 6 runs (spin-polarised): from 17 s (4 atoms, 2,100 k-points) to 15 min (60 atoms, 140 k-points) on 16 vCPUs (AMD EPYC), summing to 26 min.", "r²SCAN relaxation, 9 runs (spin-polarised): from 7 s (2 atoms, 11×11×11 k-mesh, 2 steps) to 39 s (4 atoms, 5,488 k-points, 5 steps) on 4 vCPUs, summing to 2.2 min.", "r²SCAN relaxation, 4 runs (spin-polarised): from 11 s (8 atoms, 256 k-points, 6 steps) to 10 min (60 atoms, 60 k-points, 4 steps) on 16 vCPUs (AMD EPYC), summing to 18 min.", "r²SCAN single point with band energies, 2 runs (spin-polarised): 15 s (2 atoms, 6,912 k-points, bands at 231 k-points) and 30 s (4 atoms, 5,488 k-points, bands at 405 k-points) on 4 vCPUs.", "The learned potential PET-OMat, first guess at the structure, which DFT may not use (2 atoms): 12 s on 4 vCPUs (AMD EPYC).", "r²SCAN single point, 2 runs (2 atoms, spin-polarised): 5 s (256 k-points) and 5 s (2,048 k-points, light settings) on 4 vCPUs (AMD EPYC).", "The learned potential PET-OMat, relaxations of the shaken end members, with the choice of their supercell, 2 runs (60 atoms): 26 to 29 s each on 4 vCPUs (AMD EPYC).", "icet and the learned potential PET-OMat, search for a special quasirandom structure, and its relaxation to start DFT from, 2 runs (60 atoms): 32 to 33 s each on 4 vCPUs (AMD EPYC).", "r²SCAN relaxation, with its SCF unconverged, 2 runs (60 atoms, 60 k-points, spin-polarised): 47 to 49 min each on 16 vCPUs (AMD EPYC).", "r²SCAN relaxation, 2 runs (60 atoms, 60 k-points, spin-polarised, 7 steps): 6.2 to 7.3 h each on 32 vCPUs (Intel Xeon).", "Together these used 471 vCPU-hours.", "Its runs, timed or not, include those on its pure end members."]}}